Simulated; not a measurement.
{"formula": "Nb4AlC3", "space_group": "P6_3/mmc", "property": "the elastic constants, and the bulk, shear and Young's moduli", "method": {"name": "small strains, starting from the crystal as relaxed in rev-vdW-DF2", "program": "VASP 6.6.1", "run_in": "rev-vdW-DF2", "as_run": ["VASP strained the relaxed crystal, in rev-vdW-DF2."], "in_general": "The cell is strained slightly along each independent direction, its atoms are relaxed, and the elastic constants are read from the stresses, in the ground state's own method and magnetic order. The moduli are Hill's means for a dense polycrystal at 0 K. They say how a perfect crystal gives at first, and nothing of when it yields or breaks. Our DFT code, VASP or ABINIT gives the forces and stresses, and our own scripts fit the constants to them. Outside our DFT code they also relax the atoms, and they correct VASP's stress for its cutoff."}, "notes": ["VASP strained the relaxed crystal, in rev-vdW-DF2."], "caution": "Some of these results are doubtful; see the notes after them.", "structure": {"cell": {"a": 3.138, "c": 24.241}, "sites": [["Nb", "4e", 0, 0, 0.1571], ["Nb", "4f", "1/3", "2/3", 0.0551], ["Al", "2c", "1/3", "2/3", 0.25], ["C", "2a", 0, 0, 0], ["C", "4f", "1/3", "2/3", 0.6084]], "relaxed_in": "rev-vdW-DF2", "starting_structure": "a calculated one from the Materials Project"}, "values": {"bulk_modulus_in_GPa": 221, "shear_modulus_in_GPa": 149, "Young's_modulus_in_GPa": 366}, "notes_on_the_results": {"notes": ["Elastic constants in GPa (atoms relaxed under strains of about 2%, x along a and y in the plane of a and b): C₁₁ = 431, C₁₂ = 127, C₁₃ = 134, C₃₃ = 350, C₄₄ = 164.", "A polycrystal, by Hill's mean: bulk modulus 221 GPa, shear modulus 149 GPa, Young's modulus 366 GPa, Poisson's ratio 0.22.", "A strain moves atoms by up to 0.07 Å, so a constant may depend on the strain's size."]}, "run_times": {"this_calculation": ["The learned potential PET-OMat, finite-difference Hessian to precondition DFT's relaxation, 5 runs (16 atoms): 10 to 12 s each on 4 vCPUs (AMD EPYC), summing to 54 s.", "VASP, rev-vdW-DF2 relaxation in a fixed cell for the elastic constants, 5 runs (16 atoms, 972 k-points): from 4.5 min (2 steps) to 33 min (4 steps) on 32 vCPUs (AMD EPYC), summing to 91 min.", "VASP, rev-vdW-DF2 single point for the elastic constants (16 atoms, 972 k-points): 3.2 min on 32 vCPUs (AMD EPYC).", "Together these used 51 vCPU-hours."]}}